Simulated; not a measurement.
{"kind": "the pinning of a ferroelectric domain wall by a point defect", "material": "PbTiO₃", "phase": "the tetragonal perovskite (P4mm), whose non-polar parent is cubic", "condition": "a bulk crystal with a and b held at SrTiO₃'s measured lattice constant (doi:10.1007/s002690000103) and c relaxed, as in an epitaxial film", "wall": "180° wall on (110)", "defect": "Nb in place of Ti, with a charge of +1", "site": "at (0.5, 0.5, 0.5) of the non-polar parent's cell", "method": "Plane-wave PAW DFT at 0 K, with no applied field and no zero-point energy, in our DFT code, whose builds are named with the runs below. The main method is r²SCAN+rVV10, on whose forces the structures were relaxed. The periodic cell has 220 sites and two walls, and is 30 Å long. Its vectors are held at the clean cell's, midway through a step. The defect repeats every 9.9 Å along the wall, one to 91 Å², and every energy is for that area. A uniform background balances its charge, with no correction. Its images make a charged sheet, whose field can attract a wall that is more polarisable than a domain. One wall was put at 4 places, 2.8 Å apart. At each, the defect began on its own site, wherever the switching had carried that, and its diffusion wasn't searched. Deep in a domain the defect lies 9.7 Å or more from either wall. Each time DFT relaxed it, the learned potential PET-MAD then relaxed 11 shaken copies, and DFT tried the lowest other forms that it found, and those from the wall's other places, if any. A wall's stated distance leaves out any slide or lean of under a fifth of a step. At its lowest place, the host's moves and any empty site count from a clean cell whose wall lies only about there, which can shift them by 0.1 Å or more. A climbing elastic band joins each place to the next. It began on the clean wall's path, and on another too where PET-MAD found a lower one from other orders of the moving rows. The values in r²SCAN, PBEsol, LDA and HSE06 are single points on the main method's structures, which tend to agree better than separate relaxations would. In one test such points' barriers in the LDA and HSE06 changed by 15 mJ/m² with the cell's length, or about a fifth of a typical 180° wall's. Our DFT code's energies are on a shifted 2×2×1 k-mesh, at a cutoff of 540 eV (510 in HSE06). Its search for lower electronic states was on for each of those points, which were closed shells, without spin.", "numerical_checks": "For 55 cases in AlN, GaN and ZnO, a cell of 1.5 or 2 times the area, with longer columns, changed 54 bindings by 0.012 eV on average (7% of their mean size, and 0.15 eV at most, though some under 0.04 eV rose by half or more), and one by 0.22 eV, or 46% (GaN's N vacancy with a charge of +3, which took another form in the wider cell). But the barrier through the defect, less the clean wall's, fell in 46 of the 47 that have one, on average by about 100% of its mean size, and in nine enough to change its sign. For three defects in PbTiO₃, at 2.25 times the area, those two changes were 27% and 87%. For six at HfO₂'s Pbca wall, at twice the area, they were 7% and 104%, and for a charged vacancy the second changed sign. At another of HfO₂'s (010) walls three bindings fell by 8 to 38%, most for a charged vacancy that had held the wall partway through a step. So barriers, and such bindings, hold only for the cell that is named. Other walls of fluorites, and the niobates, hadn't been compared so. In 16 cases VASP's bindings on the same structures differed by 4% on average. Three times as many shaken copies changed none of 15 defects in AlN, HfO₂ and PbTiO₃ by over 1 meV, but shakes can miss a lower form altogether. Only fluorites can have had such starts, and the method says if they did. ", "series": ["The 180° wall on (110), in PbTiO₃, a bulk crystal with a and b held at SrTiO₃'s measured lattice constant (doi:10.1007/s002690000103) and c relaxed, as in an epitaxial film, with a defect at (0.5, 0.5, 0.5) of the non-polar parent's cell, in a supercell of 220 sites, changing the defect"], "lab_check": "No measured barrier or binding energy was found, nor any directly measured wall energy, so those are unchecked. The check on walls' widths was missed. In the main method PbTiO₃'s 90° wall has a width 2ξ of 3.5 Å, against 10 to 15 Å imaged at room temperature (65 to 77% less), and its energy of 70 mJ/m² is 40% above an estimate from those images (both as quoted in arXiv:cond-mat/0109257). Its 180° wall on SrTiO₃'s lattice goes from −90% to +90% in 1.4 cells, against 2 to 3 (arXiv:2209.01912). BaTiO₃'s 90° wall couldn't be compared, since its unstrained tetragonal phase is unstable at 0 K. PbTiO₃'s c/a is 1.086 in the main method and 1.167 in plain r²SCAN, against 1.064 at room temperature (2 and 10% more; doi:10.1107/S2052520616005114). Fe paired with an oxygen vacancy pins walls more than Nb does, as the hardening of PZT suggests (PMC5458888).", "frame": "The wall lies in the xy plane, with the domain A above it and B below, and a step moves it upwards, so that B grows. From the non-polar parent, A's cations are shifted against its anions towards +x, and B's towards −x, and at a 90° wall both towards +z as well. A row is a line of atoms along x.", "meanings": "The binding energy is how far the lowest of the wall's places lies below the defect deep in the domain that it prefers. It's about zero or negative for a defect that repels the wall. The highest climb is the largest rise from any place to a later one as the wall passes, where steps beyond those calculated are taken to have the clean barrier.", "binding_energy_eV": {"r²SCAN+rVV10": 0.059, "r²SCAN": 0.061, "PBEsol": 0.054, "LDA": 0.065, "HSE06": 0.069}, "energy_deep_in_B_less_that_deep_in_A_eV": {"r²SCAN+rVV10": 0.0, "r²SCAN": 0.0, "PBEsol": 0.0, "LDA": 0.0, "HSE06": 0.001}, "clean_wall's_barrier_eV": {"r²SCAN+rVV10": 0.339, "r²SCAN": 0.353, "PBEsol": 0.33, "LDA": 0.373, "HSE06": 0.432}, "barrier_of_the_step_through_the_defect_upwards_and_downwards_eV": {"r²SCAN+rVV10": [0.301, 0.299], "r²SCAN": [0.313, 0.311], "PBEsol": [0.285, 0.284], "LDA": [0.321, 0.321], "HSE06": [0.379, 0.376]}, "highest_climb_to_pass_the_defect_upwards_and_downwards_eV": {"r²SCAN+rVV10": [0.399, 0.398], "r²SCAN": [0.414, 0.414], "PBEsol": [0.384, 0.384], "LDA": [0.438, 0.438], "HSE06": [0.502, 0.502]}, "agreement": "The methods agree on the sign of the defect's binding energy to the wall, and span 22% of the largest value. The methods agree on the sign of the barrier of the step through the defect, as the mean of its two directions, less the clean wall's, and span 29% of the largest value. The methods agree on the sign of the highest climb to pass the defect, in the harder direction, less the clean wall's barrier, and span 23% of the largest value.", "as_the_wall_passes": {"states": ["defect deep in A", "wall 4.1 Å below the defect", "top of band 1", "wall 1.4 Å below the defect", "top of band 2", "wall 1.4 Å above the defect", "top of band 3", "wall 4.1 Å above the defect", "defect deep in B"], "energies_eV": {"r²SCAN+rVV10": [0.0, -0.003, 0.303, -0.059, 0.241, -0.058, 0.303, -0.003, 0.0], "r²SCAN": [0.0, -0.003, 0.315, -0.061, 0.252, -0.059, 0.315, -0.003, 0.0], "PBEsol": [0.0, -0.004, 0.293, -0.054, 0.23, -0.054, 0.293, -0.004, 0.0], "LDA": [0.0, -0.008, 0.319, -0.065, 0.256, -0.065, 0.319, -0.007, 0.0], "HSE06": [0.0, -0.001, 0.381, -0.069, 0.31, -0.066, 0.381, -0.002, 0.001]}}, "in_r²SCAN+rVV10": {"clean_wall_energy_mJ_per_m2": 163, "single_domain": {"lattice_Å": {"a": 3.905, "c": 4.133}, "tensile_stress_GPa": {"a": 1.4, "c": 0.0}, "change_of_polarisation_as_the_wall_passes_by_Berry_phases_µC_per_cm2": 180.6}, "deep_in_A": {"Nb in place of Ti": {"distances_to_the_nearest_counter_ions_Å": [1.84, 1.98, 1.98, 1.98, 1.98, 2.29], "Bader_charge": 2.83}, "furthest_move_of_a_host_atom": "Pb, by 0.12 Å"}, "deep_in_B": {"Nb in place of Ti": {"distances_to_the_nearest_counter_ions_Å": [1.84, 1.98, 1.98, 1.98, 1.98, 2.29], "Bader_charge": 2.83}, "furthest_move_of_a_host_atom": "Pb, by 0.12 Å"}, "at_the_lowest_of_the_wall's_places": {"Nb in place of Ti": {"distances_to_the_nearest_counter_ions_Å": [1.86, 1.94, 1.97, 1.99, 2.02, 2.27], "Bader_charge": 2.84}, "furthest_move_of_a_host_atom": "Pb, by 0.13 Å"}}, "from_the_last_filled_level_to_the_first_empty_one_on_the_k-mesh_deep_in_A_deep_in_B_and_at_the_lowest_place_eV": {"r²SCAN+rVV10": [2.19, 2.19, 2.18], "HSE06": [3.06, 3.06, 3.04], "with_the_walls_and_no_defect": {"r²SCAN+rVV10": 2.2, "HSE06": 3.07}}, "structure_in_r²SCAN+rVV10": {"about": "The atoms within 3.9 Å of the defect at the lowest of the wall's places, in Å from it.", "atoms": ["Nb 0.000 0.000 0.000", "O 1.861 -0.032 0.041", "O -0.140 1.353 -1.383", "O -0.161 -1.430 -1.348", "O -0.280 1.366 1.416", "O -0.291 -1.410 1.417", "O -2.265 -0.031 0.031", "Pb 1.707 0.031 -2.906", "Pb -1.900 -0.002 2.860", "Pb -1.978 -2.832 0.070", "Pb -1.997 2.895 0.053", "Pb 2.237 -2.804 0.072", "Pb 2.215 2.853 0.070", "Pb 2.283 -0.004 2.823", "Pb -2.481 0.030 -2.837"]}, "run_times": ["r²SCAN+rVV10 relaxation of the unit cell in our DFT code, with starts or steps proposed by the learned potential PET-MAD, and its Berry phases, 2 runs (5 atoms): 31 to 37 s each on 8 vCPUs (AMD EPYC).", "r²SCAN+rVV10 relaxations and elastic bands of a clean wall in our DFT code, with starts or steps proposed by the learned potential PET-MAD (55 atoms): 868 s on 8 vCPUs (AMD EPYC).", "r²SCAN+rVV10 single points in our DFT code, with a search for lower electronic states (55 atoms): 294 s on 8 vCPUs (AMD EPYC).", "r²SCAN+rVV10 relaxations and elastic bands of the clean wall in the defect's cell, in our DFT code, with starts or steps proposed by the learned potential PET-MAD (220 atoms): 3,392 s on 32 vCPUs (AMD EPYC).", "r²SCAN+rVV10 relaxations of the defect with the wall at one place, in our DFT code, with starts or steps proposed by the learned potential PET-MAD, 6 runs (220 atoms): 340 to 1,131 s each on 16 vCPUs (AMD EPYC, Intel Xeon).", "r²SCAN+rVV10 relaxations in our DFT code, where the defect's forms at the wall's places differed, from each other's: 9 s on 16 vCPUs (Intel Xeon).", "r²SCAN+rVV10 elastic bands of one step of the wall, in our DFT code, with starts or steps proposed by the learned potential PET-MAD, 3 runs (220 atoms): 2,523 to 4,090 s each on 16 vCPUs (AMD EPYC, Intel Xeon).", "r²SCAN+rVV10 single points in our DFT code, with a search for lower electronic states, 2 runs (220 atoms): 1,422 to 2,648 s each on 16 vCPUs (AMD EPYC, Intel Xeon).", "r²SCAN single points in our DFT code, with a search for lower electronic states, 2 runs (220 atoms): 1,120 to 3,628 s each on 16 vCPUs (AMD EPYC, Intel Xeon).", "PBEsol single points in our DFT code, with a search for lower electronic states, 2 runs (220 atoms): 250 to 553 s each on 16 vCPUs (AMD EPYC, Intel Xeon).", "LDA single points in our DFT code, with a search for lower electronic states, 2 runs (220 atoms): 229 to 640 s each on 16 vCPUs (AMD EPYC).", "HSE06 single points in our DFT code, with a search for lower electronic states (220 atoms): 3,948 s on 32 vCPUs (AMD EPYC).", "HSE06 single points in our DFT code, with a search for lower electronic states (220 atoms): 278 s on one H100."]}